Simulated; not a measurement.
{"formula": "TlDyS2", "space_group": "R-3m", "property": "orbital make-up of the electronic states", "method": {"name": "r²SCAN+rVV10, with Löwdin's projections of the states", "program": "our DFT code", "known_error": "In our tests on 61 crystals, our DFT code and VASP agreed within 0.05 eV on a centre and 1 point on a share nine times in ten, but another choice of orbitals often changes a share by 10 to 60% of itself, and typically moves a centre by 0.1 eV, or by 0.3 for an early metal's d and 0.7 for a metal's p."}, "notes": ["Our DFT code projects the states on free atoms' orbitals, made orthogonal by Löwdin's method, and our own script averages over energy, so counts and shares are approximate.", "A shell's centre is the mean energy of the middle 80% of its filled states, over all its element's atoms, and its marks are the means around their 10% and 90% points. Its count includes its share of the bonds, so a formally empty shell has one too.", "Energies are from the valence-band top, and states are counted down to −17 eV. A shell may have gaps between its marks, so its centre is a mean and needn't be a level. Weight in a distant band can pull a mark far out, and the centre too.", "The shares of the highest filled and the lowest empty state are means over any states that are degenerate with them. Those within 0.3 eV can differ, since a flatter band nearby can outweigh that state.", "The rest of the states lies in shells that aren't named, such as most elements' outer s, or in no orbital, as between the atoms. Most metals' empty p shells aren't projected on, so their neighbours' counts and shares take in part of that weight.", "The d shell of Dy is wide enough to take in part of the neighbours' states, so its weight in the filled states can be too high.", "These states are calculated without spin–orbit coupling, which would split Tl 6p.", "The remaining notes are on the crystal's structure and ground state.", "Dy is calculated as trivalent, with its 4f electrons held in the core, so their moment and levels are left out. Its PAW file is pslibrary's, regenerated with an added f projector that was set by agreement with VASP.", "The gap in r²SCAN+rVV10 is typically 20 to 30% too narrow, by our tests.", "With spin–orbit coupling a gap in r²SCAN+rVV10 is usually too narrow, so it needn't be nearer the real one than the gap without.", "The ground state's values with spin–orbit coupling are our DFT code's without it, plus the changes that VASP finds in r²SCAN, since our DFT code can't add it with our PAW files that hold 4f electrons in the core."], "caution": "The crystal's structure or ground state is in some doubt; see the notes after the results.", "values": {"filled_shells": {"Tl 6s": {"electrons_per_atom": 1.9, "centre_eV": -4.61, "lower_mark_eV": -6.3, "upper_mark_eV": -1.4}, "Tl 6p": {"electrons_per_atom": 0.9, "centre_eV": null, "lower_mark_eV": null, "upper_mark_eV": -2.2}, "Dy 5d": {"electrons_per_atom": 1.8, "centre_eV": null, "lower_mark_eV": null, "upper_mark_eV": -1.8}, "S 3p": {"electrons_per_atom": 4.7, "centre_eV": -2.63, "lower_mark_eV": -4.3, "upper_mark_eV": -1.4}}, "shares_within_0.3_eV_of_the_valence_band_top_percent": {"S 3p": 76, "Tl 6s": 20, "Dy 5d": 1, "Tl 6p": 1, "the rest": 2}, "shares_within_0.3_eV_of_the_conduction_band_bottom_percent": {"Tl 6p": 40, "Dy 5d": 33, "S 3p": 13, "Tl 6s": 1, "the rest": 13}, "shares_of_the_highest_filled_state_percent": {"S 3p": 78, "Tl 6s": 20, "the rest": 2}, "shares_of_the_lowest_empty_state_percent": {"Tl 6p": 67, "S 3p": 19, "the rest": 14}}, "structure": {"cell": {"a": 3.984, "c": 22.374}, "sites": [["Tl", "3a", 0, 0, 0], ["Dy", "3b", 0, 0, 0.5], ["S", "6c", 0, 0, 0.2333]], "relaxed_in": "r²SCAN+rVV10", "starting_structure": "a calculated one from the Materials Project"}, "ground_state": {"method": "r²SCAN+rVV10", "program": "our DFT code", "energy_above_hull_meV_per_atom": 0, "magnetic_order_without_4f_moments": "none"}, "notes_on_the_results": {"notes": ["Part of Tl 6p lies far down, among the s bands, which pull its lower mark down to −12.5 eV, and can pull its centre too, which comes out at −5.11 eV, so neither is given as a value.", "Part of Dy 5d lies far down, among the s bands, which pull its lower mark down to −12.4 eV, and can pull its centre too, which comes out at −4.03 eV, so neither is given as a value.", "The remaining notes are on the crystal's structure and ground state.", "The ground state's band edges weren't searched for again with spin–orbit coupling, so its gap with that may be too wide."]}, "run_times": {"this_property": ["Our DFT code, r²SCAN+rVV10 single point with density of states (4 atoms, 8×8×8 k-mesh, 16×16×16 k-mesh for the density of states): 6 s on 16 vCPUs (AMD EPYC)."]}}